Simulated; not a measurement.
{"property": "core-level binding energies and their shifts (XPS)", "surface": "Si(100)-(2×1), with one OH and one H on each dimer, and every OH on the same side of the row", "species": "Ti(OMe)4 (tetramethoxotitanium), adsorbed whole. Its Ti is bonded to 1 O of the surface. It accepts 1 hydrogen bond.", "structure_from": "r²SCAN+rVV10 in our DFT code relaxed it, after a search with a learned potential. It's the lowest structure found in which the adsorbate stays whole, but the search also met a lower product of a reaction. In that functional it lies at -1.06 eV from the clean slab and the free adsorbate.", "series": ["Core levels after adsorption of compounds of Ti on Si(100)-(2×1), with one OH and one H on each dimer, and every OH on the same side of the row, changing the ligands", "Core levels after adsorption of Ti(OMe)4 on Si(100), changing how the surface is ended"], "slab": "The slab was cut from the bulk crystal, with 7 atomic layers and an H-capped back. The lowest 2 layers and their H are held. The best arrangements from annealing with the learned potential PET-MAD-S were at most 0.01 eV lower in DFT. Here its cell has 56 Si, 36 H, 8 O, Ti and 4 C in all, on 1.18 nm², which makes 0.85 of the added species per nm². The clean face is metastable, as a rearranged form of a slab of 84 atoms lies about 0.8 eV lower in r²SCAN+rVV10.", "definition": "A binding energy is the energy that takes one electron out of that atom's core shell, with the other electrons relaxed and the nuclei held, as in the main line of an X-ray photoelectron spectrum (XPS). It counts from the clean face's vacuum level, with the substrate's own lines held where they are on the clean face, as spectra are aligned in practice. A measured spectrum counts from the sample's Fermi level, and so lies several eV lower, so it's the distances between the lines here, the substrate's included, that compare with one. A shift is this line less the other, so that a positive one is a higher binding energy. Its initial-state part is the change in the depth of the shell's Kohn–Sham level without a hole, and its final-state part is the rest, which is negative where the hole is better screened. Satellites, multiplets and vibrations are left out.", "method": "Plane-wave PAW DFT in VASP 6.6.1, in r²SCAN, HSE06 and PBEsol, all on that one structure, with a cutoff of 450 eV, real-space projectors, Gaussian smearing of 0.05 eV, a shifted 2×2 mesh, and the Coulomb kernel cut off across the vacuum. The PAW files are Si_GW, H, O, Ti_sv and C. Each energy is the difference of two self-consistent total energies, with and without the hole (ΔSCF). The hole is spherical and has no spin, and the rest of the core is frozen. The runs have no spin. The electron leaves the slab. Our own classical correction turns the thin slab, with a hole in every cell, into a thick solid with one hole. It treats the hole as a charge in a layered dielectric (after Komsa and Pasquarello, Phys. Rev. Lett. 110, 095505, 2013), whose permittivity is the slab's own answer to a field in r²SCAN. With a hole the bands' fillings are held, with few or no empty bands, so VASP's warnings of too few bands and of their order are expected. The energy is minimised until a step gains under 3 meV, or for at most 16 steps (twice, if those still gain over 30), in PBEsol from the ground state's orbitals, and then in each other functional from the last one's. That aims at the state which grows out of the ground state, though where the hole pulls an empty level down, electrons can drift into it. HSE06 took one point of that mesh, plus r²SCAN's change from there to the whole mesh. Charges are Bader's, from critic2, and count the hole's own. They're only a rough guide to a shift, since a hole makes its atom's basin swell, and the border between two atoms of one element moves easily. So a species' gain of Bader electrons overstates what the hole draws from the slab, most of all where its atom is bonded to the surface. A bond here is a distance within about 0.4 Å of the sum of two covalent radii.", "scale": "The calculation gives only differences, so each functional is made to match one measured line of each element, which no shift depends on: Ti 2p3/2 at 453.8 eV from the Fermi level in titanium (as given by the X-Ray Data Booklet), with HSE06 made to match r²SCAN on TiCl4 gas instead; O 1s at 539.9 eV in H2O gas (as given by Ozaki et al., 2016); C 1s at 290.84 eV in CH4 gas (as given by Wang and Chong, 2025); Si 2p3/2 at 107.1 eV in SiH4 gas (our estimate from the 107.3 eV that Ozaki et al., 2016 give for Si 2p, which we take for the doublet's centre). ", "known_errors": "Our lab check was on bare and ended faces of Si, Ge, diamond and SiC, small organic molecules on Si and Ge, and bare III–V faces. r²SCAN missed 31 measured shifts between two lines of one element in one sample by 0.12 eV on average, or 25% of their mean size (HSE06 by 0.12 eV and PBEsol by 0.14 eV), and by 0.6 at most, and had the right sign in 24 of the 25 of 0.2 eV or more. It missed 6 distances between lines of unlike elements by 0.17 eV on average, or 0.06% (HSE06 by 0.16 eV and PBEsol by 0.24 eV), and by 0.3 at most. In a change of those from one species or surface to another it missed by 0.23 eV, or 25% of the changes' mean size. That met our own marks. It had no case like this one, with such a species on this sort of substrate, so these values' errors may be larger. A transition metal's own line in a compound is less sure: r²SCAN missed 6 measured shifts of Ti, Cr, Fe and Co between gases by 0.45 eV on average, or 18% (HSE06 by 0.30 eV). The scale of Ti is set in a metallic crystal, and carries over to other materials less well. On such scales r²SCAN's binding energies of gases were off from measurements by -0.1 to +0.1 eV for Sn, -1.2 to -0.3 eV for Ti, -1.1 to -0.3 eV for Cr, +0.3 to +0.4 eV for Fe and +0.2 to +0.9 eV for Co (at most 0.3%), and no other element was tested. A distance between such a line and another element's has that error too, and shifts between like compounds should be surer. On the molecules by which we chose the PAW files, r²SCAN's shifts differed on average from those of all-electron PySCF, whose whole core relaxes, by 0.09 eV for Ti (3%; 3 molecules; 0.10 eV in the final-state part alone), 0.03 eV for O (2%; 8 molecules; 0.05 eV in the final-state part alone), 0.05 eV for C (1%; 10 molecules; 0.03 eV in the final-state part alone) and 0.18 eV for Si (7%; 6 molecules; 0.11 eV in the final-state part alone). In tests on a few insulators and semiconductors, a line moved by 0.03 eV on average and 0.16 at most with the holes twice as far apart, at the same coverage (21 holes, in PBEsol); by 0.03 eV on average and 0.10 at most with a thicker slab (9 holes, in PBEsol); by 0.01 eV on average and 0.08 at most with a finer k-mesh (15 holes, in PBEsol); by 0.03 eV on average and 0.13 at most with a cutoff of 600 eV and exact projectors (9 holes, in r²SCAN). No shift of a surface species from a free molecule was checked against measurements, and such a one also has the error of the face's vacuum level. The lines are for this coverage, and include the field of the species in the other cells. In three PBEsol tests outside metals, a quarter of the coverage moved a line by 0.14 to 0.37 eV, or 14 to 27% of the species' change to the vacuum level. A line also depends on its structure: bonds 0.02 Å shorter moved one molecule's Hf 4f by 0.22 eV.", "substrate": {"about": "Its own lines are of a hole on one atom near the clean slab's middle, which is only 6 Å under its outermost atoms, moved by their initial-state shifts to the mean of that element's atoms there.", "binding_energy_eV": {"Si 2p3/2": {"r²SCAN": 103.57, "HSE06": 103.68, "PBEsol": 103.71}}, "standard_deviation_of_those_atoms'_levels_in_r²SCAN_eV": {"Si": 0.15}, "electronic_permittivity_in_the_slab's_middle_in_r²SCAN": 11.3, "change_of_the_vacuum_level_from_the_clean_face's_in_r²SCAN_eV": -0.28}, "lines": [{"line": "Ti 2p3/2", "atom": "Ti1", "which_is": "Ti in Ti(OMe)4, bonded to 4 O, and to O of the surface", "atoms_like_it_with_itself": 1, "bond_lengths_ang": {"O": [1.8, 1.83, 1.84, 1.86], "surface O": [2.3]}, "height_over_the_clean_face's_outermost_heavy_atom_ang": 2.0, "rerun": "So r²SCAN and HSE06 were run again from r²SCAN's own ground state, which stops sooner, with less of that transfer, and those are the values here. Where a transfer is real, the first value may be the better one. PBEsol's correction for the images takes the new dipole too. At first r²SCAN gave 461.53 eV.", "doubt": "Its energy was slow to settle, probably as electrons drifted into a level that the hole pulls down. So every functional's value may include some or all of that transfer, and a measured line may be split, or lie higher. ", "binding_energy_eV": {"r²SCAN": 461.84, "HSE06": 462.0, "PBEsol": 461.45}, "shifts": [{"from": "free Ti(OMe)4's Ti bonded to 4 O", "eV": {"r²SCAN": -0.81, "HSE06": -0.82, "PBEsol": -0.86}, "initial-state_part_in_r²SCAN_eV": 0.5, "final-state_part_in_r²SCAN_eV": -1.31}], "in_r²SCAN": {"bader_charge_without_and_with_the_hole_e": [2.25, 2.02], "species'_gain_of_bader_electrons_with_the_hole": 0.17, "correction_for_the_hole's_images_already_included_eV": 3.29}}, {"line": "O 1s", "atom": "O2", "which_is": "O in Ti(OMe)4, bonded to C and Ti", "atoms_like_it_with_itself": 4, "bond_lengths_ang": {"C": [1.41], "Ti": [1.83]}, "height_over_the_clean_face's_outermost_heavy_atom_ang": 1.2, "binding_energy_eV": {"r²SCAN": 535.69, "HSE06": 535.68, "PBEsol": 535.75}, "shifts": [{"from": "free Ti(OMe)4's O bonded to C and Ti", "eV": {"r²SCAN": -1.21, "HSE06": -1.23, "PBEsol": -1.25}, "initial-state_part_in_r²SCAN_eV": 0.16, "final-state_part_in_r²SCAN_eV": -1.37}], "in_r²SCAN": {"bader_charge_without_and_with_the_hole_e": [-1.15, -0.69], "species'_gain_of_bader_electrons_with_the_hole": 0.08, "range_of_the_like_atoms'_initial-state_shifts_from_this_one_eV": [-0.07, 0.25], "correction_for_the_hole's_images_already_included_eV": 3.22}}, {"line": "C 1s", "atom": "C3", "which_is": "C in Ti(OMe)4, bonded to 3 H and O", "atoms_like_it_with_itself": 4, "bond_lengths_ang": {"H": [1.09, 1.1, 1.1], "O": [1.4]}, "height_over_the_clean_face's_outermost_heavy_atom_ang": 3.8, "binding_energy_eV": {"r²SCAN": 291.09, "HSE06": 291.11, "PBEsol": 291.01}, "shifts": [{"from": "free Ti(OMe)4's C bonded to 3 H and O", "eV": {"r²SCAN": -0.87, "HSE06": -0.89, "PBEsol": -0.88}, "initial-state_part_in_r²SCAN_eV": 0.08, "final-state_part_in_r²SCAN_eV": -0.95}], "in_r²SCAN": {"bader_charge_without_and_with_the_hole_e": [0.55, -0.56], "species'_gain_of_bader_electrons_with_the_hole": 0.08, "range_of_the_like_atoms'_initial-state_shifts_from_this_one_eV": [-0.03, 0.16], "correction_for_the_hole's_images_already_included_eV": 3.56}}, {"line": "O 1s", "atom": "O4", "which_is": "surface O bonded to H and Si, and to Ti of the species", "atoms_like_it_with_itself": 1, "bond_lengths_ang": {"H": [0.97], "Si": [1.69], "species Ti": [2.3]}, "height_over_the_clean_face's_outermost_heavy_atom_ang": 0.0, "binding_energy_eV": {"r²SCAN": 536.91, "HSE06": 536.91, "PBEsol": 536.83}, "in_r²SCAN": {"bader_charge_without_and_with_the_hole_e": [-1.46, -0.9], "correction_for_the_hole's_images_already_included_eV": 2.87}}], "agreement_of_the_functionals": {"shifts_whose_sign_they_agree_on": 3, "shifts_whose_sign_they_disagree_on": 0, "their_mean_span": "0.04 eV, or 4% of the shifts' mean size"}, "clean_face's_top_atoms'_binding_energies_in_r²SCAN_eV": ["O bonded to H and Si, 0.0 Å deep: 536.60"], "structure": {"about": "In Å, with z along the outward normal. The atoms with lines are numbered, and the rest of the species and the slab's nearest atoms follow.", "cell_ang": [[10.872, 0.0, 0.0], [0.0, 10.872, 0.0], [0.0, 0.0, 26.0]], "atoms": ["Ti1 0.00 0.00 0.00", "O2 0.76 -1.47 -0.77", "C3 1.70 1.67 1.79", "O4 0.51 1.15 -1.92", "C -1.49 -1.28 2.26", "O -0.40 -0.68 1.62", "H -1.33 -2.37 2.33", "H -1.60 -0.89 3.27", "H -2.41 -1.10 1.71", "C -2.39 1.37 -1.07", "O -1.74 0.20 -0.63", "H -3.38 1.45 -0.60", "H -2.54 1.33 -2.16", "H -1.81 2.27 -0.84", "O 1.08 1.38 0.56", "H 2.78 1.48 1.72", "H 1.29 1.05 2.59", "H 1.55 2.72 2.04", "C 1.38 -2.58 -0.16", "H 2.03 -3.08 -0.88", "H 0.63 -3.29 0.19", "H 2.00 -2.27 0.69", "H 1.12 1.82 -1.58", "H -2.33 -1.15 -1.41", "Si 0.83 0.63 -3.50", "H 3.01 -1.40 -2.14", "H 8.26 4.07 -2.10", "H 5.50 1.25 -2.11", "H 0.08 -4.24 -2.09", "O -2.70 -1.88 -1.97", "Si 6.98 2.58 -4.70", "Si 2.53 -1.08 -3.51", "Si -1.05 -0.30 -4.62", "Si 1.69 2.41 -4.78", "O 2.81 3.57 -1.98", "Si 7.90 4.39 -3.51", "Si 5.18 1.63 -3.52", "Si -0.26 -3.80 -3.48"]}, "run_times": ["the ground state of a slab in VASP, in PBEsol and then r²SCAN, with its answer to a field (105 atoms): 642 s on 16 vCPUs (AMD EPYC).", "the ground state of a slab in VASP, in PBEsol and then r²SCAN and then HSE06 (105 atoms): 640 s on 16 vCPUs (AMD EPYC).", "a core hole of a slab in VASP, in PBEsol and then r²SCAN, 4 runs (105 atoms): 259 to 515 s each on 16 vCPUs (AMD EPYC, Intel Xeon).", "a core hole of a slab in VASP, in PBEsol and then r²SCAN and then HSE06, 4 runs (105 atoms): 432 to 566 s each on 16 vCPUs (AMD EPYC, Intel Xeon).", "a core hole of a slab in VASP, in r²SCAN (105 atoms): 354 s on 16 vCPUs (AMD EPYC).", "a core hole of a slab in VASP, in r²SCAN and then HSE06 (105 atoms): 782 s on 16 vCPUs (AMD EPYC)."]}